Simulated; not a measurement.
{"formula": "Gd3ZnO", "space_group": "Pm-3m", "property": "Mössbauer parameters", "of": {"nucleus": "155Gd"}, "method": {"name": "r²SCAN", "program": "dft", "known_error": "In our tests its isomer shifts missed 17 measured ones by 0.02 mm/s on average, of a range of 0.7."}, "notes": ["The parameters are for atoms at rest. Velocities are for the γ ray of 86.5 keV. The coupling is eQVzz, for the ground level's tabulated quadrupole moment Q of +1270 mb (Stone, IAEA, INDC(NDS)-0833, 2021).", "The isomer shift is against a source in SmPd₃, from the density at the nucleus by a straight line that is fitted to the measured shifts of 17 sites. Thirteen of those sites are in closely related silicides, and none is in an oxide. In our tests on three metals, Vzz was 0.4 to 1.6 times the measured one.", "Spin–orbit coupling is left out, which can move the gradients at and beside Gd. In our tests it moved some heavy elements' by next to nothing, and Bi's in Bi₂Se₃ by over half.", "The gradients are those of the magnetic state, whose order, uneven filling of the orbitals or slight distortion can give a site a gradient or an asymmetry that the structure's symmetry forbids.", "A range runs over a site's atoms, which the magnetic state makes differ.", "The remaining notes are on the crystal's structure and ground state.", "r²SCAN can choose the wrong magnetic order in a metal."], "caution": "The crystal's structure or ground state is in some doubt; see the notes after the results.", "structure": {"cell": {"a": 4.776}, "sites": [["Gd", "3c", 0, 0.5, 0.5], ["Zn", "1a", 0, 0, 0], ["O", "1b", 0.5, 0.5, 0.5]], "relaxed_in": "r²SCAN", "starting_structure": "a calculated one from the Alexandria database"}, "values": {"sites": {"Gd": {"isomer_shift_mm_per_s": 0.34, "quadrupole_coupling_mm_per_s": -5.05, "Vzz_1e21_V_per_m2": -11.5, "asymmetry": {"from": 0.0, "to": 0.12}, "Vzz_axis": "along ⟨100⟩ (towards a neighbouring O)"}}}, "ground_state": {"method": "r²SCAN", "program": "dft", "energy_above_hull_meV_per_atom": 79, "magnetic_order": "antiferromagnetic"}, "notes_on_the_results": {"notes": ["No hyperfine field is given, since in our tests at Eu and Gd its contact part was 3 to 8 times the whole measured field.", "The remaining notes are on the crystal's structure and ground state.", "In its magnetic order, a distortion strains the crystal by up to 0.4% and shifts atoms by up to 0.03 Å, which is averaged out in the structure that is given."]}, "run_times": {"this_property": ["r²SCAN single point with electric field gradients, 2 runs (10 atoms, spin-polarised): 46 s (968 k-points) and 71 s (1,728 k-points) on 16 vCPUs (AMD EPYC)."]}}